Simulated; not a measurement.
{"formula": "Sm(NH2SO3)3·2H2O", "space_group": "P-1", "property": "refractive index and optical absorption", "method": {"name": "r²SCAN+rVV10 by independent particles, moved to HSE06's gap, without excitons, local fields, phonons or spin–orbit coupling", "program": "our DFT code", "known_error": "We have no test with 4f electrons held in the core, and in our tests on 54 other crystals with direct gaps over 1.2 eV, it missed the refractive index measured below the gap by 3% on average."}, "notes": ["Local fields would lower the index and the absorption most for light polarised perpendicular to its layers. In our tests on four layered semiconductors, that index less the one within the layers was 0.2 to 0.6 too high, so a large birefringence may be half the real one, and a small one many times too small or of the wrong sign. The 4f electrons of Sm are held in the core, so every transition from or to them is missing, and the real crystal can absorb light below these onsets.", "The onsets share the error of HSE06's gap. In our tests on 19 crystals other than halides to which it gave over 6 eV, HSE06 missed the measured gap, mostly an edge of absorption, by 0.65 eV on average, and was usually too narrow.", "The remaining notes are on the crystal's structure and ground state.", "Sm is calculated as trivalent, with its 4f electrons held in the core, so their moment and levels are left out. Its PAW file is pslibrary's, regenerated with an added f projector that was set by agreement with VASP.", "Sm's empty 4f level may really lie below the conduction band, and narrow the gap.", "The gap in r²SCAN+rVV10 is usually too narrow, unless a real 4f level lies inside it."], "values": {"refractive_index_at_long_wavelengths": 1.61, "electronic_permittivity": 2.58, "refractive_index_at_589_nm": 1.62, "refractive_index_at_589_nm_by_polarisation": {"at 30° from a": 1.6, "at 50° from b": 1.62, "at 18° from c": 1.63}, "birefringence_at_long_wavelengths": 0.027, "birefringence_at_589_nm": 0.027, "abbe_number": 77, "onset_of_direct_absorption_at_1_per_μm_eV": 7.71, "onset_above_band_gap_eV": 0.18, "onset_of_direct_absorption_at_10_per_μm_eV": 8.01, "direct_absorption_at_589_nm_per_μm": 0, "efficiency_of_an_ideal_solar_cell_0.5_μm_thick_by_direct_absorption_percent": 0.0}, "structure": {"cell": {"a": 7.733, "b": 8.908, "c": 9.094, "alpha": 117.66, "beta": 94.5, "gamma": 92.37}, "sites": [["Sm", "2i", 0.2227, 0.3773, 0.215], ["N", "2i", 0.2173, 0.9122, 0.254], ["N", "2i", 0.2326, 0.3302, 0.6946], ["N", "2i", 0.3209, 0.8665, 0.738], ["H", "2i", 0.1209, 0.9732, 0.3247], ["H", "2i", 0.1311, 0.2427, 0.6232], ["H", "2i", 0.1923, 0.4498, 0.7501], ["H", "2i", 0.2791, 0.0231, 0.1391], ["H", "2i", 0.3013, 0.0236, 0.9652], ["H", "2i", 0.3267, 0.3257, 0.8794], ["H", "2i", 0.3184, 0.9007, 0.3267], ["H", "2i", 0.3874, 0.7858, 0.7674], ["H", "2i", 0.3956, 0.9036, 0.6709], ["H", "2i", 0.5068, 0.3469, 0.9895], ["S", "2i", 0.1369, 0.7651, 0.6206], ["S", "2i", 0.1393, 0.7234, 0.1044], ["S", "2i", 0.3944, 0.3226, 0.5843], ["O", "2i", 0.0297, 0.2457, 0.9546], ["O", "2i", 0.0345, 0.7374, 0.7359], ["O", "2i", 0.0663, 0.88, 0.5638], ["O", "2i", 0.1202, 0.6058, 0.1754], ["O", "2i", 0.1737, 0.602, 0.4845], ["O", "2i", 0.2643, 0.6724, 0.9823], ["O", "2i", 0.3079, 0.0951, 0.0866], ["O", "2i", 0.323, 0.2884, 0.4169], ["O", "2i", 0.3806, 0.3439, 0.989], ["O", "2i", 0.4942, 0.1859, 0.5775], ["O", "2i", 0.4871, 0.4926, 0.6797]], "relaxed_in": "r²SCAN+rVV10", "starting_structure": "a calculated one from the Materials Project"}, "ground_state": {"method": "r²SCAN+rVV10", "program": "our DFT code", "energy_above_hull_meV_per_atom": 70, "magnetic_order_without_4f_moments": "none"}, "notes_on_the_results": {"notes": ["Every transition is moved up by 1.29 eV, which makes the least direct gap 7.60 eV, as in HSE06. The band gap in HSE06 is 7.53 eV, and without phonons nothing is absorbed between the two.", "The transition across r²SCAN+rVV10's least direct gap, at Γ, is weak: its Kane energy 2|p|²/m is 0.19 eV, as a mean over polarisations. The first transition at that point whose mean Kane energy is 1 eV or more lies 1.43 eV higher.", "Some polarisation reaches 1 per μm at 7.68 eV, and at 7.83 eV all of them do, a spread of 0.15 eV. The first polarisation lies at 34° from c and the last at 43° from a, 86° apart.", "Up to 15 eV, the mean ε₂, smoothed by 0.1 eV, has peaks of 0.48 at 8.1 eV and 3.7 at 11.6 eV."]}, "run_times": {"this_property": ["Our DFT code, HSE06 single point with band energies (56 atoms, 12 k-points, bands at 8 k-points): 8.6 min on 16 vCPUs (AMD EPYC).", "Our DFT code, r²SCAN+rVV10 single point with independent-particle optics (56 atoms, 36 k-points, 273 bands, k·p interpolation between the k-points): 81 s on 16 vCPUs (AMD EPYC).", "Our DFT code, r²SCAN+rVV10 single point with independent-particle optics (56 atoms, 36 k-points, 1 k-point for the optics, 108 empty bands): 39 s on 16 vCPUs (AMD EPYC).", "Together these used 2.8 vCPU-hours."]}}